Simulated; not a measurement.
{"formula": "K2CdP2O7", "space_group": "C2/c", "property": "Bader charges", "method": {"name": "r²SCAN, with Bader's analysis of the density", "program": "our DFT code", "known_error": "In our tests on over 100 crystals, our DFT code's and VASP's mean charges of an element differed by 0.01 e in the median, and by about 0.3 e at most, in perchlorates, where our DFT code's match a calculation with all the electrons."}, "notes": ["Sites are numbered by element in the order of the structure's list, and are given only where an element's atoms differ by 0.05 e or more.", "A Bader charge is not an oxidation state: in a salt it's usually smaller, and in an alloy it also counts how the atoms share the space.", "Our own script averages the atoms' charges, and gives any maximum of the density on a bond between two like atoms of a non-metal or metalloid to those atoms.", "The remaining notes are on the crystal's structure and ground state.", "The gap in r²SCAN is typically 20 to 30% too narrow, by our tests."], "structure": {"cell": {"a": 9.766, "b": 5.56, "c": 12.806, "beta": 106.88}, "sites": [["K", "8f", 0.1497, 0.2073, 0.668], ["Cd", "4c", 0.25, 0.25, 0], ["P", "8f", 0.027, 0.2828, 0.3699], ["O", "4e", 0, 0.1554, 0.25], ["O", "8f", 0.1048, 0.4818, 0.8654], ["O", "8f", 0.1123, 0.0957, 0.4467], ["O", "8f", 0.1241, 0.3219, 0.1215]], "relaxed_in": "r²SCAN", "starting_structure": "a measured one from the Crystallography Open Database"}, "values": {"mean_charges_e": {"K": 0.88, "Cd": 1.47, "P": 3.85, "O": -1.56}, "charges_of_unlike_sites_e": {"O1": -1.62, "O2": -1.55, "O3": -1.55, "O4": -1.55}, "mean_basin_volumes_Å3": {"K": 18.5, "Cd": 14.4, "P": 2.9, "O": 15.6}}, "ground_state": {"method": "r²SCAN", "program": "our DFT code", "energy_above_hull_meV_per_atom": 0, "magnetic_order": "none"}, "run_times": {"this_property": ["Our DFT code, r²SCAN single point with Bader charges (24 atoms, 120 k-points): 15 s on 16 vCPUs (AMD EPYC)."]}}